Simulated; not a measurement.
{"subject": "A step of wet etching: the Si–Si bond of Si(OH)₃–SiH(SiH₃)₂, attacked in water by OH⁻, with 3 further water molecules", "context": "The cluster is a free molecule that stands for one site of silicon, with no lattice to hold it. The etchant is met in TMAH, KOH and ammonia baths. Clusters and etchants are crossed systematically, so this needn't be a workable etch, and one step's rate isn't a film's etch rate.", "cluster_smiles": "O[Si:1](O)(O)[SiH:2]([SiH3])[SiH3]", "etchant_smiles": "[OH-:3]", "numbered_atoms": "1 is the centre, 2 leaves it, and 3 or an atom like it attacks. Protons on N, O, S and halogens are free to move, so the names are of the starting forms.", "total_charge": -1, "method": {"search": "A learned potential (OrbMol-v2), with a correction for the solvent that we fitted to DFT, searched at random for the complexes, intermediates and saddles, with protons passing directly or by way of the other molecules. It kept only paths on which the named etchant breaks the named bond, though a water may bind the centre too, and which leave the cluster's other bonds whole. So an attack by another of the molecules, on another bond or on a capping group may be faster. Most of that search ran on a quicker network that we taught to copy the potential, which then refined the lowest. All structures are closed shells, so no path by way of radicals, or of the solid's own electrons and holes, was searched.", "structures_and_vibrations": "B3LYP-D4 in PySCF, in a C-PCM continuum of water with SMD's radii (but at least 2 Å for metals), then converged the lowest candidates, followed each saddle downhill to both its ends by relaxations in short steps, and gave the vibrations, by differences of its forces. Its basis is def2-SVP on H to F, and def2-TZVP on heavier atoms without the main groups' f functions, with diffuse functions on N, chalcogens and halogens. Every structure, vibration and energy here is from DFT or beyond. ", "energies": "Final energies are single points by PySCF, in the def2-TZVPD basis with density fitting, in SMD's continuum of water at 25 °C, with SMD18's radii for Br and I and at least 2 Å for each metal. Elements past Kr have def2's scalar-relativistic core potentials, and there is no other relativity, no spin–orbit coupling and no counterpoise correction. The second continuum is C-PCM, with 1.2 times the van der Waals radii (1.32 Å for H, and at least 2.4 Å for metals) and no surface tensions. The values in a vacuum are on the same structures. There most ions with two or more negative charges don't bind their last electrons, which only the basis holds in. CCSD(T) is a composite estimate of its basis limit in a vacuum, with ωB97M-V's solvation energy added: Hartree–Fock in quadruple zeta, MP2's correlation extrapolated from triple and quadruple zeta (both by PySCF), and Psi4's DLPNO-CCSD(T) less its local MP2 in triple zeta, with its normal cut-offs, but for a tight one on pairs and looser ones on triples. The bases are jun-cc-pV(n+d)Z for H, B to F and Al to Cl, cc-pwCVnZ for the d block, and aug-cc-pwCVnZ less its highest diffuse shell for the heavier p block, with core potentials from Cu on. The d block's outer cores and the heavier p block's d shells are correlated, and other cores are frozen. On 14 small reactions of ours, the local approximation was 0.014 eV (0.6% of their mean size) from canonical CCSD(T) on average, and at most 0.04 eV (3%), and bound every complex a little too weakly.", "charges_and_bond_orders": "Charges, Wiberg's bond orders (both in intrinsic atomic orbitals) and frontier levels are ωB97M-V's in SMD. Atoms are numbered by their lines in that point's own structure, and angles are in degrees.", "free_energies": "A free energy adds to each method's energy the zero-point and thermal terms of a rigid rotor and harmonic oscillator, with Grimme's free-rotor entropy for soft modes, at 1 mol/L. Each state is the lowest arrangement that was found for it, with no symmetry number or entropy of conformers, so values are for one bond. Changes of conformer and of hydrogen bonds, the moves of protons away from an intermediate's centre or within the reactants' and products' complexes, and a metal's uptake of water are all taken to be fast.", "barriers_and_rates": "The barrier is the largest rise in free energy along the path, from the separate reactants, their complex, or any intermediate that is reached before that rise's top. B3LYP-D4, with estimated thermal terms, judges which minima off the path are so reached. But where such a minimum seemed deep enough to raise the barrier, and its way in lay within about 30 kJ/mol of that top, ωB97M-V at 25 °C settles it for all methods. Every method's barrier is along the path that is lowest by ωB97M-V, which needn't be its own lowest. Rates are Eyring's, with no tunnelling or recrossing. The continuum is that of pure water at 25 °C at every temperature, which is a rough stand-in for a hot or concentrated bath, and its own entropy is counted in the energy. Bringing molecules together costs a gas's entropy here, so a barrier from the separate reactants probably grows too fast with temperature, by roughly 15 kJ/mol in 100 K, and these rates give no reliable activation energy."}, "known_errors": "These calculations missed their check against measurements, in every method. On 31 measured rates of molecules in water, ωB97M-V's barriers are 13 kJ/mol (17%) off on average, which is over a hundredfold in rate. It orders 49 of 53 clearly different pairs of molecules' rates rightly, but its differences are about as far off as the measured ones are large. Against 19 etch rates of Si, Ge and their compounds, each taken as one site's barrier, it's 27 kJ/mol (30%) off, and orders only 16 of 21 clear pairs rightly, so it doesn't predict selectivities. Its 22 activation energies are 30 kJ/mol (51%) too low on average. No molecule tested an oxidation, fluoride's attack on Si, or any bond of Si or Ge but Si–O, and nothing tested HfO₂, ZrO₂, a low-k film or any III–V compound but AlN. For Si–Si and Si–H bonds, ωB97M-V's barriers are 4 kJ/mol (5%) off on average against five etch rates of silicon, in baths with no oxidant. Water's own path also runs in such a bath, so a barrier above water's doesn't mean that this etchant slows the step. In our own tests, three new searches in place of the one, with an earlier and less thorough way of following them up, moved 102 barriers by 4 kJ/mol (6%) on average, 13 of them by over 10, and by at most 26. Converging and vibrating the structures again in a triple-zeta basis on every atom moved 21 smaller cases' barriers by 1.2 kJ/mol (1.4%) on average, and by at most 4. The forces leave out the grid's response. Adding it, on a finer grid, moved 34 structures' free energies by 0.3 kJ/mol on average (0.4% of a typical barrier), and by at most 3.", "separate_reactants": {"about": "The zero of every level is the cluster alone at 1 mol/L, and the etchant together with its waters at 1 mol/L, each in the continuum.", "cluster": {"centre": "Si2", "centre's_charge": 1.58, "centre's_neighbours": [{"atoms": "Si2–Si5", "group": "SiH(Si)(Si), which leaves", "length_ang": 2.336, "bond_order": 0.88, "charge": -0.1}, {"atoms": "Si2–O1", "group": "OH", "length_ang": 1.648, "bond_order": 0.77, "charge": -0.91, "hydrogen_bonds_accepted": 0, "angle_from_the_leaving_atom": 106}, {"atoms": "Si2–O3", "group": "OH", "length_ang": 1.649, "bond_order": 0.74, "charge": -0.91, "hydrogen_bonds_accepted": 0, "angle_from_the_leaving_atom": 112}, {"atoms": "Si2–O4", "group": "OH", "length_ang": 1.648, "bond_order": 0.74, "charge": -0.91, "hydrogen_bonds_accepted": 0, "angle_from_the_leaving_atom": 114}], "highest_filled_eV": -9.696, "lowest_empty_eV": 0.729, "imaginary_modes_counted_as_real_per_cm": ["27i"]}, "etchant_with_its_waters": {"molecules": "OH⁻ + 3 H₂O", "highest_filled_eV": -9.85}}, "mechanism": "associative: the centre takes a new group, and the bond breaks afterwards", "lowest_path_found": [{"point": "the reactants' complex", "molecules": "Si₄H₉O₃⁻ + 4 H₂O", "free_energy_at_25_C_kJ_per_mol": {"ωB97M-V": -16.9, "PBE0-D3(BJ)": -20.5, "r²SCAN-D4": -23.9, "LC-ωPBE-D3(BJ)": -10.3, "ωB97M-V in C-PCM": -18.6}, "energy_without_thermal_terms_by_ωB97M-V_kJ_per_mol": -98.7, "centre": "Si2", "centre's_charge": 1.57, "centre's_neighbours": [{"atoms": "Si2–Si5", "group": "SiH(Si)(Si), which leaves", "length_ang": 2.359, "bond_order": 0.8, "charge": -0.15}, {"atoms": "Si2–O1", "group": "O", "length_ang": 1.596, "bond_order": 0.94, "charge": -1.08, "hydrogen_bonds_accepted": 2, "angle_from_the_leaving_atom": 108}, {"atoms": "Si2–O3", "group": "OH", "length_ang": 1.661, "bond_order": 0.72, "charge": -0.95, "hydrogen_bonds_accepted": 0, "angle_from_the_leaving_atom": 109}, {"atoms": "Si2–O4", "group": "OH", "length_ang": 1.66, "bond_order": 0.72, "charge": -0.95, "hydrogen_bonds_accepted": 0, "angle_from_the_leaving_atom": 109}]}, {"point": "saddle 1", "what": "Between the two ends of its descents, Si2–O8 forms and H14 moves from O8 to O4.", "unstable_mode_per_cm": "182i", "that_mode_mostly_changes": ["Si2–O8"], "free_energy_at_25_C_kJ_per_mol": {"ωB97M-V": 34.1, "PBE0-D3(BJ)": 40.0, "r²SCAN-D4": 31.2, "LC-ωPBE-D3(BJ)": 42.5, "ωB97M-V in C-PCM": 30.8}, "energy_without_thermal_terms_by_ωB97M-V_kJ_per_mol": -47.9, "centre": "Si2", "centre's_charge": 1.55, "centre's_neighbours": [{"atoms": "Si2–Si5", "group": "SiH(Si)(Si), which leaves", "length_ang": 2.338, "bond_order": 0.86, "charge": -0.09}, {"atoms": "Si2–O1", "group": "OH", "length_ang": 1.665, "bond_order": 0.72, "charge": -0.9, "hydrogen_bonds_accepted": 1, "angle_from_the_leaving_atom": 117}, {"atoms": "Si2–O3", "group": "OH", "length_ang": 1.697, "bond_order": 0.65, "charge": -0.94, "hydrogen_bonds_accepted": 0, "angle_from_the_leaving_atom": 103}, {"atoms": "Si2–O4", "group": "OH", "length_ang": 1.665, "bond_order": 0.72, "charge": -0.91, "hydrogen_bonds_accepted": 0, "angle_from_the_leaving_atom": 118}, {"atoms": "Si2–O8", "group": "OH", "length_ang": 2.357, "bond_order": 0.22, "charge": -0.9, "hydrogen_bonds_accepted": 2, "angle_from_the_leaving_atom": 81}]}, {"point": "intermediate 1", "what": "an adduct", "molecules": "Si₄H₁₁O₄⁻ + 3 H₂O", "free_energy_at_25_C_kJ_per_mol": {"ωB97M-V": 6.2, "PBE0-D3(BJ)": 14.4, "r²SCAN-D4": 6.9, "LC-ωPBE-D3(BJ)": 16.4, "ωB97M-V in C-PCM": 6.5}, "energy_without_thermal_terms_by_ωB97M-V_kJ_per_mol": -79.5, "centre": "Si2", "centre's_charge": 1.58, "centre's_neighbours": [{"atoms": "Si2–Si5", "group": "SiH(Si)(Si), which leaves", "length_ang": 2.371, "bond_order": 0.8, "charge": -0.13}, {"atoms": "Si2–O1", "group": "OH", "length_ang": 1.776, "bond_order": 0.55, "charge": -0.96, "hydrogen_bonds_accepted": 0, "angle_from_the_leaving_atom": 91}, {"atoms": "Si2–O3", "group": "OH", "length_ang": 1.687, "bond_order": 0.7, "charge": -0.93, "hydrogen_bonds_accepted": 0, "angle_from_the_leaving_atom": 118}, {"atoms": "Si2–O4", "group": "OH", "length_ang": 1.696, "bond_order": 0.68, "charge": -0.93, "hydrogen_bonds_accepted": 0, "angle_from_the_leaving_atom": 119}, {"atoms": "Si2–O10", "group": "OH", "length_ang": 1.829, "bond_order": 0.48, "charge": -0.86, "hydrogen_bonds_accepted": 2, "angle_from_the_leaving_atom": 91}]}, {"point": "saddle 2", "what": "Between the two ends of its descents, Si2–Si5 breaks.", "unstable_mode_per_cm": "127i", "that_mode_mostly_changes": ["Si2–Si5"], "free_energy_at_25_C_kJ_per_mol": {"ωB97M-V": 5.5, "PBE0-D3(BJ)": 13.1, "r²SCAN-D4": 7.7, "LC-ωPBE-D3(BJ)": 25.9, "ωB97M-V in C-PCM": -1.1}, "energy_without_thermal_terms_by_ωB97M-V_kJ_per_mol": -75.5, "note": "By ωB97M-V, with the thermal terms, it lies under a neighbouring minimum, and so is no barrier from that side.", "centre": "Si2", "centre's_charge": 1.73, "centre's_neighbours": [{"atoms": "Si2–Si5", "group": "SiH(Si)(Si), which leaves", "length_ang": 2.751, "bond_order": 0.49, "charge": -0.29}, {"atoms": "Si2–O1", "group": "OH", "length_ang": 1.662, "bond_order": 0.73, "charge": -0.93, "hydrogen_bonds_accepted": 0, "angle_from_the_leaving_atom": 82}, {"atoms": "Si2–O3", "group": "OH", "length_ang": 1.726, "bond_order": 0.59, "charge": -0.9, "hydrogen_bonds_accepted": 1, "angle_from_the_leaving_atom": 176}, {"atoms": "Si2–O4", "group": "OH", "length_ang": 1.696, "bond_order": 0.65, "charge": -0.88, "hydrogen_bonds_accepted": 1, "angle_from_the_leaving_atom": 87}, {"atoms": "Si2–O8", "group": "OH", "length_ang": 1.679, "bond_order": 0.71, "charge": -0.91, "hydrogen_bonds_accepted": 0, "angle_from_the_leaving_atom": 90}]}, {"point": "intermediate 2", "what": "an intermediate with the bond broken and a new group on the centre", "molecules": "SiH₄O₄ + Si₃H₇⁻ + 3 H₂O", "free_energy_at_25_C_kJ_per_mol": {"ωB97M-V": -47.3, "PBE0-D3(BJ)": -38.8, "r²SCAN-D4": -44.8, "LC-ωPBE-D3(BJ)": -18.6, "ωB97M-V in C-PCM": -53.5}, "energy_without_thermal_terms_by_ωB97M-V_kJ_per_mol": -127.9, "centre": "Si2", "centre's_charge": 1.93, "centre's_neighbours": [{"atoms": "Si2–Si5", "group": "SiH(Si)(Si), which leaves", "length_ang": 4.062, "bond_order": 0, "charge": -0.43}, {"atoms": "Si2–O1", "group": "OH", "length_ang": 1.64, "bond_order": 0.74, "charge": -0.91, "hydrogen_bonds_accepted": 0, "angle_from_the_leaving_atom": 90}, {"atoms": "Si2–O3", "group": "OH", "length_ang": 1.632, "bond_order": 0.76, "charge": -0.94, "hydrogen_bonds_accepted": 0, "angle_from_the_leaving_atom": 78}, {"atoms": "Si2–O4", "group": "OH", "length_ang": 1.629, "bond_order": 0.77, "charge": -0.94, "hydrogen_bonds_accepted": 0, "angle_from_the_leaving_atom": 157}, {"atoms": "Si2–O8", "group": "OH", "length_ang": 1.648, "bond_order": 0.72, "charge": -0.91, "hydrogen_bonds_accepted": 1, "angle_from_the_leaving_atom": 50}]}, {"point": "saddle 3", "what": "Between the two ends of its descents, H22 moves from O8 to Si5.", "unstable_mode_per_cm": "1449i", "that_mode_mostly_changes": ["O8–H22", "Si5–H22"], "free_energy_at_25_C_kJ_per_mol": {"ωB97M-V": -30.9, "PBE0-D3(BJ)": -28.5, "r²SCAN-D4": -43.0, "LC-ωPBE-D3(BJ)": -11.3, "ωB97M-V in C-PCM": -35.2}, "energy_without_thermal_terms_by_ωB97M-V_kJ_per_mol": -95.5, "centre": "Si2", "centre's_charge": 1.9, "centre's_neighbours": [{"atoms": "Si2–Si5", "group": "SiH(Si)(Si), which leaves", "length_ang": 3.959, "bond_order": 0, "charge": -0.19}, {"atoms": "Si2–O1", "group": "OH", "length_ang": 1.653, "bond_order": 0.72, "charge": -0.92, "hydrogen_bonds_accepted": 0, "angle_from_the_leaving_atom": 94}, {"atoms": "Si2–O3", "group": "OH", "length_ang": 1.649, "bond_order": 0.73, "charge": -0.95, "hydrogen_bonds_accepted": 0, "angle_from_the_leaving_atom": 78}, {"atoms": "Si2–O4", "group": "OH", "length_ang": 1.645, "bond_order": 0.74, "charge": -0.95, "hydrogen_bonds_accepted": 0, "angle_from_the_leaving_atom": 158}, {"atoms": "Si2–O8", "group": "OH", "length_ang": 1.615, "bond_order": 0.83, "charge": -1.01, "hydrogen_bonds_accepted": 1, "angle_from_the_leaving_atom": 47}], "other_changing_bonds": [{"atoms": "Si5–H22", "length_ang": 1.797, "bond_order": 0.58}, {"atoms": "O8–H22", "length_ang": 1.298, "bond_order": 0.34}], "other_imaginary_modes_counted_as_real_per_cm": ["11i"]}, {"point": "the products' complex", "molecules": "SiH₃O₄⁻ + Si₃H₈ + 3 H₂O", "free_energy_at_25_C_kJ_per_mol": {"ωB97M-V": -110.6, "PBE0-D3(BJ)": -89.9, "r²SCAN-D4": -104.6, "LC-ωPBE-D3(BJ)": -94.7, "ωB97M-V in C-PCM": -105.0}, "energy_without_thermal_terms_by_ωB97M-V_kJ_per_mol": -181.1, "centre": "Si2", "centre's_charge": 1.88, "centre's_neighbours": [{"atoms": "Si2–Si5", "group": "SiH₂(Si)(Si), which leaves", "length_ang": 4.454, "bond_order": 0, "charge": 0.2}, {"atoms": "Si2–O1", "group": "OH", "length_ang": 1.666, "bond_order": 0.69, "charge": -0.93, "hydrogen_bonds_accepted": 0}, {"atoms": "Si2–O3", "group": "OH", "length_ang": 1.667, "bond_order": 0.69, "charge": -0.94, "hydrogen_bonds_accepted": 0}, {"atoms": "Si2–O4", "group": "OH", "length_ang": 1.649, "bond_order": 0.72, "charge": -0.95, "hydrogen_bonds_accepted": 0}, {"atoms": "Si2–O8", "group": "O", "length_ang": 1.585, "bond_order": 0.96, "charge": -1.08, "hydrogen_bonds_accepted": 2}]}], "barrier": {"at_25_C_kJ_per_mol": {"ωB97M-V": 51.0, "PBE0-D3(BJ)": 60.5, "r²SCAN-D4": 55.2, "LC-ωPBE-D3(BJ)": 52.8, "ωB97M-V in C-PCM": 49.4}, "range_over_the_methods_kJ_per_mol": 11.1, "that_range_as_percent_of_ωB97M-V's_barrier": 22, "by_ωB97M-V_it_runs": "from the reactants' complex to saddle 1", "its_parts_by_ωB97M-V_kJ_per_mol": {"energy_in_a_vacuum": 46.2, "the_continuum": 4.7, "zero_point_energy": -2.1, "thermal_enthalpy": -1.6, "minus_T_times_entropy": 3.8}, "the_same_rise_by_the_structures'_B3LYP-D4_kJ_per_mol": 65.7}, "rates": [{"celsius": 25, "barrier_by_ωB97M-V_kJ_per_mol": 51.0, "log10_of_the_rate_per_second_with_1_mol_per_L_of_etchant": {"ωB97M-V": 3.9, "PBE0-D3(BJ)": 2.2, "r²SCAN-D4": 3.1, "LC-ωPBE-D3(BJ)": 3.5, "ωB97M-V in C-PCM": 4.1}, "log10_of_the_dilute_rate_constant_from_the_separate_reactants_by_ωB97M-V_L_per_mol_s": 6.8}, {"celsius": 80, "barrier_by_ωB97M-V_kJ_per_mol": 51.6, "log10_of_the_rate_per_second_with_1_mol_per_L_of_etchant": {"ωB97M-V": 5.2, "PBE0-D3(BJ)": 3.8, "r²SCAN-D4": 4.6, "LC-ωPBE-D3(BJ)": 4.8, "ωB97M-V in C-PCM": 5.5}}], "net_reaction": {"about": "That bond's reaction with the neutral reagent, between separate molecules in the continuum with no explicit water, each at 1 mol/L but for water, which is pure. Against eight measured equilibria, ωB97M-V's net reactions are 28 kJ/mol (109%) too favourable for the four in which HF replaces a borate's OH, and 6 (47%) off on average for the rest.", "smiles": "O + O[Si](O)(O)[SiH]([SiH3])[SiH3] >> O[Si](O)(O)O + [SiH3][SiH2][SiH3]", "free_energy_at_25_C_kJ_per_mol": {"ωB97M-V": -120.3, "PBE0-D3(BJ)": -100.6, "r²SCAN-D4": -115.2, "LC-ωPBE-D3(BJ)": -105.4, "CCSD(T)": -117.4, "ωB97M-V in C-PCM": -124.3}, "energy_without_thermal_terms_by_ωB97M-V_kJ_per_mol": -100.6}, "starts_in_the_search": 8999, "series": ["Si(OH)₃ bound to a larger piece of Si or SiGe, in which what changes is the group that leaves", "Si(OH)₃–SiH(SiH₃)₂ with each etchant"], "structures_ang": {"the separate cluster": ["O -1.381 2.218 0.882", "Si -0.405 0.954 1.290", "O -1.230 -0.240 2.071", "O 0.688 1.365 2.454", "Si 0.553 0.209 -0.707", "Si 1.963 -1.601 -0.222", "Si -1.166 -0.459 -2.157", "H -1.867 2.693 1.576", "H -1.973 -0.663 1.614", "H 1.328 2.066 2.258", "H 1.340 1.311 -1.327", "H 3.032 -1.197 0.729", "H 2.603 -2.125 -1.457", "H 1.169 -2.695 0.398", "H -2.000 -1.490 -1.484", "H -2.035 0.695 -2.509", "H -0.618 -1.040 -3.411"], "the reactants' complex": ["O -0.442 0.841 1.109", "Si -0.654 1.118 -0.448", "O -2.243 1.250 -0.912", "O -0.034 2.562 -0.984", "Si 0.355 -0.639 -1.657", "Si -0.670 -2.692 -1.171", "Si 2.608 -0.874 -1.048", "O 2.496 3.011 -0.001", "O -3.834 -0.659 0.283", "O 1.855 1.487 2.161", "O -1.940 -0.990 2.209", "H 3.155 2.523 -0.518", "H -2.859 0.577 -0.530", "H 0.892 2.757 -0.696", "H 0.307 -0.463 -3.141", "H -0.559 -2.994 0.283", "H -2.117 -2.685 -1.521", "H -0.037 -3.821 -1.909", "H 3.393 0.356 -1.347", "H 2.720 -1.136 0.412", "H 3.268 -2.004 -1.759", "H 2.368 2.473 0.825", "H -3.219 -0.848 1.040", "H -4.623 -0.270 0.689", "H 0.946 1.227 1.795", "H 1.673 2.028 2.944", "H -1.486 -1.837 2.091", "H -1.319 -0.299 1.802"], "saddle 1": ["O -1.080 0.603 1.664", "Si 0.197 1.220 0.792", "O 0.257 2.775 1.467", "O 1.736 0.818 1.282", "Si -0.159 1.641 -1.479", "Si 1.824 1.197 -2.650", "Si -1.883 0.390 -2.456", "O 0.323 -0.995 -0.004", "O -0.115 -1.057 3.821", "O 1.123 -2.639 1.878", "O -2.065 -1.754 0.530", "H -1.521 -0.204 1.315", "H 0.870 -2.027 1.110", "H 1.936 -0.087 0.997", "H -0.479 3.083 -1.719", "H 2.184 -0.241 -2.516", "H 1.696 1.497 -4.102", "H 2.958 2.001 -2.118", "H -2.257 0.975 -3.774", "H -1.469 -1.017 -2.690", "H -3.105 0.382 -1.609", "H 0.725 -1.154 -0.870", "H -0.485 -0.383 3.217", "H 0.364 -1.660 3.206", "H 2.090 -2.599 1.926", "H -0.562 3.285 1.395", "H -1.114 -1.588 0.204", "H -1.988 -2.463 1.184"], "intermediate 1": ["O -0.724 -2.315 -0.735", "Si -0.821 -0.751 0.099", "O -1.229 0.018 -1.347", "O -1.983 -1.398 1.151", "Si 1.475 -0.877 0.681", "Si 2.144 -3.050 1.244", "Si 2.706 -0.295 -1.226", "O 0.411 2.965 0.067", "O -1.841 2.921 -1.619", "O -1.000 0.847 0.972", "O -3.333 2.157 0.645", "H -0.262 -2.270 -1.584", "H -1.383 0.980 -1.323", "H -2.161 -2.329 0.956", "H 1.945 0.037 1.769", "H 1.226 -3.674 2.239", "H 2.152 -3.929 0.042", "H 3.515 -3.098 1.829", "H 2.490 1.136 -1.588", "H 2.264 -1.115 -2.389", "H 4.178 -0.489 -1.084", "H 1.183 2.629 -0.415", "H -2.504 2.771 -0.910", "H -1.013 3.098 -1.121", "H -0.864 0.753 1.926", "H -0.032 2.155 0.440", "H -4.028 1.506 0.467", "H -2.512 1.617 0.817"], "saddle 2": ["O -0.875 -1.258 -0.619", "Si 0.695 -1.065 -0.108", "O 1.390 -1.596 -1.596", "O 1.415 0.468 -0.199", "Si -0.584 -0.185 2.164", "Si 0.607 0.491 4.082", "Si -1.763 1.789 1.657", "O 1.493 -2.228 0.804", "O 0.640 -0.179 -3.807", "O 0.262 2.078 -2.158", "O -1.578 -1.708 -3.289", "H -1.024 -1.517 -1.559", "H 2.353 -1.685 -1.568", "H 1.352 0.993 0.612", "H -1.661 -1.075 2.743", "H 1.610 1.541 3.727", "H -0.195 1.064 5.208", "H 1.396 -0.628 4.685", "H -2.584 2.387 2.755", "H -0.812 2.862 1.235", "H -2.700 1.605 0.507", "H 1.341 -2.149 1.756", "H 1.018 -0.699 -3.054", "H 0.442 0.688 -3.389", "H 0.665 1.554 -1.427", "H -0.663 2.196 -1.892", "H -1.405 -2.594 -3.643", "H -0.836 -1.149 -3.628"], "intermediate 2": ["O -1.666 2.800 0.580", "Si -1.416 1.255 1.069", "O -1.858 0.260 -0.146", "O -2.335 1.119 2.407", "Si 1.953 1.103 -1.196", "Si 0.330 1.715 -2.795", "Si 2.634 -0.842 -2.331", "O 0.143 0.951 1.510", "O 0.337 -1.692 2.300", "O -2.044 -1.274 3.651", "O -0.593 -2.122 -0.277", "H -1.392 3.037 -0.320", "H -1.395 -0.616 -0.237", "H -0.159 -2.121 0.607", "H 3.066 2.026 -1.664", "H 0.810 2.203 -4.128", "H -0.576 2.813 -2.312", "H -0.598 0.586 -3.114", "H 2.889 -0.778 -3.808", "H 1.599 -1.921 -2.192", "H 3.879 -1.452 -1.765", "H 0.817 0.999 0.757", "H 0.454 -0.730 2.117", "H 1.163 -1.996 2.706", "H -1.192 -1.569 3.249", "H -2.702 -1.920 3.349", "H -2.286 0.257 2.899", "H 0.139 -2.091 -0.916"], "saddle 3": ["O -1.697 2.876 0.803", "Si -1.404 1.289 1.158", "O -1.988 0.418 -0.115", "O -2.315 1.074 2.510", "Si 1.763 1.067 -1.207", "Si 0.261 1.649 -2.924", "Si 2.683 -0.933 -2.032", "O 0.149 0.931 1.426", "O 0.412 -1.636 2.034", "O -1.789 -1.366 3.678", "O -0.823 -2.055 -0.397", "H -1.392 3.195 -0.059", "H -1.570 -0.464 -0.276", "H -0.288 -2.052 0.431", "H 2.887 2.062 -1.372", "H 0.883 2.012 -4.234", "H -0.592 2.816 -2.541", "H -0.680 0.528 -3.211", "H 3.293 -0.855 -3.393", "H 1.627 -1.988 -2.125", "H 3.740 -1.495 -1.139", "H 0.887 0.988 0.359", "H 0.435 -0.650 1.854", "H 1.304 -1.890 2.313", "H -0.981 -1.609 3.166", "H -2.450 -2.032 3.433", "H -2.185 0.211 2.975", "H -0.171 -2.089 -1.114"], "the products' complex": ["O 2.327 -1.326 1.465", "Si 1.074 -1.960 0.570", "O 1.577 -3.520 0.267", "O -0.183 -2.142 1.622", "Si 0.483 2.450 0.773", "Si -0.047 2.947 -1.458", "Si -1.357 1.464 1.847", "O 0.737 -1.123 -0.733", "O 2.583 0.276 -1.979", "O -1.654 -1.040 -1.722", "O -2.640 -2.382 0.416", "H 2.324 -0.365 1.585", "H 2.256 -3.621 -0.415", "H -0.708 -1.043 -1.349", "H 0.830 3.714 1.480", "H -1.125 3.972 -1.484", "H 1.127 3.487 -2.194", "H -0.542 1.738 -2.164", "H -2.346 2.530 2.165", "H -2.015 0.469 0.969", "H -0.959 0.805 3.118", "H 1.885 -0.255 -1.484", "H 2.908 0.917 -1.331", "H 1.677 1.565 0.835", "H -1.918 -0.108 -1.738", "H -2.387 -1.897 -0.414", "H -1.080 -2.261 1.224", "H -2.825 -3.290 0.132"]}, "run_times": ["search by a learned potential (OrbMol-v2) plus a model of solvation (28 atoms): 566 s on 32 vCPUs (AMD EPYC).", "convergence of saddles, with the descents to their ends, by B3LYP-D4 in C-PCM water, in PySCF, 3 runs (28 atoms): 641 to 1,046 s each on 8 vCPUs (AMD EPYC).", "relaxation of the lowest candidates by B3LYP-D4 in C-PCM water, in PySCF, 5 runs (17 to 28 atoms): 206 to 559 s each on 8 vCPUs (AMD EPYC, Intel Xeon).", "vibrations by B3LYP-D4 in C-PCM water, in PySCF, 7 runs (28 atoms): 403 to 671 s each on 32 vCPUs (AMD EPYC).", "search by a learned potential (OrbMol-v2) plus a model of solvation, 3 runs (11 to 17 atoms): 46 to 298 s each on 16 vCPUs (AMD EPYC).", "vibrations by B3LYP-D4 in C-PCM water, in PySCF (17 atoms): 234 s on 16 vCPUs (AMD EPYC).", "relaxation of the lowest candidates by B3LYP-D4 in C-PCM water, in PySCF, 4 runs (3 to 11 atoms): 17 to 108 s each on 4 vCPUs (AMD EPYC).", "vibrations by B3LYP-D4 in C-PCM water, in PySCF, 4 runs (3 to 11 atoms): 7 to 121 s each on 4 vCPUs (AMD EPYC).", "search by a learned potential (OrbMol-v2) plus a model of solvation, 2 runs (3 to 9 atoms): 10 to 208 s each on 4 vCPUs (AMD EPYC).", "def2-TZVPD single points in PySCF, in four functionals in SMD water, and in ωB97M-V also in C-PCM and a vacuum, 12 runs (3 to 28 atoms): 18 to 2,170 s each on 4 vCPUs (AMD EPYC, Intel Xeon)."]}